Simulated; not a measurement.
{"formula": "La2RuIn8", "space_group": "P4/mmm", "property": "Bader charges", "method": {"name": "r²SCAN, with Bader's analysis of the density", "program": "our DFT code", "known_error": "In our tests on over 100 crystals, our DFT code's and VASP's mean charges of an element differed by 0.01 e in the median, and by about 0.3 e at most, in perchlorates, where our DFT code's match a calculation with all the electrons."}, "notes": ["Sites are numbered by element in the order of the structure's list, and are given only where an element's atoms differ by 0.05 e or more.", "A Bader charge is not an oxidation state: in a salt it's usually smaller, and in an alloy it also counts how the atoms share the space.", "Our own script averages the atoms' charges, and gives any maximum of the density on a bond between two like atoms of a non-metal or metalloid to those atoms.", "Electrons between the atoms, as in an electride, count as an atom's unless the density has a maximum there."], "values": {"mean_charges_e": {"La": 1.23, "Ru": -0.9, "In": -0.2}, "charges_of_unlike_sites_e": {"In1": -0.39, "In2": -0.46, "In3": 0.03}, "mean_basin_volumes_Å3": {"La": 23.4, "Ru": 22.1, "In": 26.1}}, "structure": {"cell": {"a": 4.714, "c": 12.483}, "sites": [["La", "2g", 0, 0, 0.3052], ["Ru", "1a", 0, 0, 0], ["In", "2e", 0, 0.5, 0.5], ["In", "2h", 0.5, 0.5, 0.3051], ["In", "4i", 0, 0.5, 0.1166]], "relaxed_in": "r²SCAN", "starting_structure": "a calculated one, made by putting other elements into a structure from the Materials Project or the Crystallography Open Database and relaxing it with the learned potential PET-OMat"}, "ground_state": {"method": "r²SCAN", "program": "our DFT code", "energy_above_hull_meV_per_atom": 4, "magnetic_order": "none"}, "run_times": {"this_property": ["Our DFT code, r²SCAN single point with Bader charges (11 atoms, 324 k-points): 33 s on 4 vCPUs (AMD EPYC)."]}}